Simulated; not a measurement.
{"formula": "RaMg2Se3", "space_group": "Immm", "property": "relaxed structure and formation energy", "method": {"name": "r²SCAN+rVV10", "program": "dft", "known_error": "On compounds with a large volume per atom in our tests, it missed measured formation enthalpies by 0.06 eV per atom and volumes by 1.7% on average."}, "notes": ["A learned potential took the relaxation's first steps, and DFT finished it. No distortion of lower symmetry was looked for, except any that an order of spins or orbitals brings, so the crystal may be unstable against one.", "The values with spin–orbit coupling rest on a further run, with no atom moved. All the others leave it out.", "The hull is built from a list of measured and predicted phases of these elements, in the same method. Most of those were relaxed by a learned potential and then loosely by DFT, which in a few left the potential's cell as it was.", "A label such as Se1 counts that element's sites, in the structure's order.", "The formation energy is relative to bcc Ra, hcp Mg and trigonal Se.", "Our list of phases has no other structure of this formula, so none was compared.", "Nearly all the compounds of Ra from which the hull is built are copies of like elements' compounds, so a missing competing phase is likelier than usual.", "Radium has no stable isotope, so this crystal is radioactive.", "The gap in r²SCAN+rVV10 is typically 20 to 30% too narrow, by our tests."], "structure": {"cell": {"a": 4.321, "b": 5.497, "c": 13.601}, "sites": [["Ra", "2a", 0, 0, 0], ["Mg", "4i", 0, 0, 0.31], ["Se", "2c", 0.5, 0.5, 0], ["Se", "4j", 0.5, 0, 0.2012]], "relaxed_in": "r²SCAN+rVV10", "before_relaxation": {"source": "a guess, made by putting other elements into another crystal's structure, with its cell estimated from like compounds, by learned potentials and a fit to DFT's volumes", "space_group": "Immm", "cell": {"a": 4.383, "b": 5.515, "c": 13.703}, "sites": [["Ra", "2a", 0, 0, 0], ["Mg", "4i", 0, 0, 0.3096], ["Se", "2c", 0.5, 0.5, 0], ["Se", "4j", 0.5, 0, 0.2042]]}}, "values": {"formation_energy_eV_per_atom": -1.725, "energy_above_hull_meV_per_atom": 18, "cohesive_energy_eV_per_atom": 3.96, "band_gap_eV": 2.23, "gap_is_direct": false, "least_direct_gap_eV": 2.64, "density_g_per_cm3": 5.26, "volume_Å3_per_atom": 26.92, "magnetic_order": "none", "formation_energy_with_spin_orbit_eV_per_atom": -1.723, "band_gap_with_spin_orbit_eV": 2.18, "least_direct_gap_with_spin_orbit_eV": 2.59, "dimensions_of_bonding": 3, "is_polar": false, "nearest_neighbours_Å": {"Mg–Se": 2.58, "Ra–Se": 3.49}, "neighbours": {"Ra": "8 Se (4 at 3.49 and 4 at 3.50 Å) [RaSe₈ cube]", "Mg": "5 Se (1 at 2.58, 2 at 2.62 and 2 at 2.75 Å) [MgSe₅ trigonal bipyramid]", "Se1": "2 Mg at 2.58 Å (180° apart) and 4 Ra at 3.50 Å", "Se2": "4 Mg (2 at 2.62 and 2 at 2.75 Å) and 2 Ra at 3.49 Å"}, "shortest_distances_of_other_pairs_Å": {"Mg–Mg": 3.86}, "lowest_mixture_of_other_formulas": [{"formula": "MgSe", "space_group": "Fm-3m", "share_of_atoms": 0.5, "formation_energy_eV_per_atom": -1.473, "structure_is_from": "the Materials Project"}, {"formula": "Ra2MgSe3", "space_group": "Pnma", "share_of_atoms": 0.5, "formation_energy_eV_per_atom": -2.013, "structure_is_by_analogy": true}], "energy_above_that_mixture_meV_per_atom": 18}, "notes_on_the_results": {"notes": ["Through its 8 Se, Ra shares faces with 2 Ra, edges with 2 Ra and 10 Mg, and corners with 4 Ra and 4 Mg. Through its 5 Se, Mg shares edges with 5 Ra and 4 Mg, and corners with 2 Ra and 5 Mg (Mg–Se–Mg 111 to 180°).", "The relaxed crystal is itself among the listed phases, one built by analogy with a form of BaMg₂Se₃.", "No moments survive from a start with parallel spins.", "The band gap is indirect, from Γ to the zone-boundary point k = (0, 0, 1). The least direct gap lies at Γ. Here k is in the reciprocal axes of the conventional cell."]}, "run_times": {"relaxation_and_ground_state": ["The learned potential PET-MAD, first guess at the structure, which DFT may not use (6 atoms): 11 s on 4 vCPUs (Intel Xeon).", "r²SCAN+rVV10 single point, 3 runs (6 atoms): from 23 s (48 k-points) to 46 s (64 k-points, spin-polarised) on 4 vCPUs (Intel Xeon), summing to 1.7 min.", "r²SCAN+rVV10 relaxation (6 atoms, 64 k-points, 6 steps): 93 s on 4 vCPUs (Intel Xeon).", "r²SCAN+rVV10 single point with band energies, 2 runs (6 atoms, 72 k-points): 23 s (bands at 78 k-points) and 27 s (bands at 8 k-points) on 4 vCPUs (Intel Xeon).", "r²SCAN+rVV10+SOC single point with band energies (6 atoms, 48 k-points, bands at 9 k-points): 50 s on 4 vCPUs (Intel Xeon).", "Together these used 20 vCPU-minutes."]}}